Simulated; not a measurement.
{"formula": "Fe2Rh4InAl", "space_group": "P4/mmm", "property": "magnetocrystalline anisotropy and orbital moments", "method": {"name": "r²SCAN with spin–orbit coupling, in the projected form, by second variation, summed by tetrahedra", "program": "dft", "known_error": "On 20 ferromagnetic metals in our tests, given their measured structures and orders, it had the measured easy direction for 16 and the anisotropy constant within a factor of two for 10, but another order can reverse its sign. r²SCAN has no unique form for spins that can tilt. On 60 random magnets with small cells, in the DFT code but with smearing, older PAW data and coarser k-meshes, the spin–orbit part in its multicollinear form, which we trust less, differed from the projected form's by a median of 21%, and had the other sign for 6. In the projected form, second variation came within 10% of self-consistent runs for 56 of the 58 of those that had both."}, "notes": ["The anisotropy is for 0 K, and includes the dipolar energy. We haven't tested the orbital moments against measurements.", "An element's sites are numbered as they come in the structure.", "The remaining notes are on the crystal's structure and ground state.", "r²SCAN puts the magnetic metals Cr, Fe and Co too low in energy beside many of their compounds, so one that has been made can seem unstable, most of all where that element is among its competing phases.", "r²SCAN can give a metal moments that are too large, or that the real one lacks, and can choose the wrong order."], "structure": {"cell": {"a": 4.225, "c": 6.331}, "sites": [["Fe", "1a", 0, 0, 0], ["Fe", "1d", 0.5, 0.5, 0.5], ["Rh", "4i", 0, 0.5, 0.2338], ["In", "1b", 0, 0, 0.5], ["Al", "1c", 0.5, 0.5, 0]], "relaxed_in": "r²SCAN", "starting_structure": "a calculated one from the Open Quantum Materials Database"}, "values": {"anisotropy_constant_MJ_per_m3": -0.44, "anisotropy_energy_meV_per_magnetic_atom": -0.16, "easy_plane_at_right_angles_to": "c", "direction_is_clear_of_the_k_point_error": true, "field_that_turns_it_out_of_the_plane_T": 1.2, "spin_magnetisation_T": 0.92, "orbital_moments_μB": {"spins along c": {"Fe1": 0.06, "Fe2": 0.052, "Rh": 0.032}, "spins along a": {"Fe1": 0.056, "Fe2": 0.065, "Rh": 0.034}}}, "ground_state": {"method": "r²SCAN", "program": "dft", "energy_above_hull_meV_per_atom": 7, "magnetic_order": "ferromagnetic"}, "notes_on_the_results": {"notes": ["Spin–orbit coupling is added to the collinear state by second variation. In r²SCAN the spin moments within atomic spheres are Fe1 3.41, Fe2 3.43, Rh 0.59 μB. The magnetic atoms are taken to be those of Fe1 and Fe2.", "The spins lie in the plane at right angles to c. Along c they cost 0.155 meV per magnetic atom more, so K = −0.44 MJ/m³, to within about 0.05 from the k-points and how they are summed.", "In meV per magnetic atom, the energy along a less that along c is made of −0.151 from spin–orbit coupling in second variation with smearing, −0.007 from removing the smearing and +0.003 from the dipolar fields between the atoms (without a sample's shape). Half the change in each element's spin–orbit energy is Fe −0.125, Rh −0.058, In +0.023, Al +0.000. That splits what two elements cause together equally between them, and would add up to the first part if second order were exact.", "Orbital moments are means over a site's atoms, projected on orthogonalised (Löwdin) atomic orbitals, in second variation, and positive where parallel to the atom's spin.", "As a magnet it has no easy axis, and so no magnetic hardness.", "The dipolar part is summed over the spin density of the run without spin–orbit coupling. It leaves out each atom's field on itself, taking an atom to be all the points that lie nearest to it.", "In its projected form, r²SCAN sees the spin density only along the direction that is being tested, so a tilt of the spins away from that direction has no exchange field.", "The finest k-mesh has 3,456 points. The directions' energies are summed on it by tetrahedra, which have no smearing but converge more slowly with the k-mesh. The density, the spin and orbital moments and the elements' shares have a Gaussian smearing of 0.1 eV. The PAW data and the cutoff, of 561 eV, are the defaults of the DFT code."]}, "run_times": {"this_property": ["r²SCAN single point (8 atoms, 432 k-points, spin-polarised): 34 s on 4 vCPUs (Intel Xeon).", "NumPy and SciPy, dipolar sum over the spin density: 5 s on 4 vCPUs (Intel Xeon).", "r²SCAN single point with force-theorem magnetic anisotropy, continued from the converged state (8 atoms, 432 k-points, 3,456-point k-mesh for the non-self-consistent bands, spin-polarised): 4.5 min on 4 vCPUs (Intel Xeon).", "Together these used 21 vCPU-minutes."]}}